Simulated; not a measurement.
{"material": "amorphous Ga₀.₆Si₀.₄O₁.₂₄N₀.₃₁ on 4H-SiC", "family": "amorphous insulators on GaN and silicon carbide", "design": {"channel": "4H-SiC", "host": "Ga", "guest": "Si", "share": 0.4, "nitrogen": 0.2}, "what": "one cell of amorphous Ga₀.₆Si₀.₄O₁.₂₄N₀.₃₁", "formula": "Ga29N15O59Si19", "method": "Quenched from the melt with the learned potential PET-MAD, which also gave the vibrations, and relaxed with its cell in r²SCAN (our DFT code). The gap with vibrations is from one snapshot, so its difference from the gap at rest is noisy. A gap is at Γ. It passes over one filled level for every 20 anions, and up to as many empty ones that are spread over fewer than ten atoms. The optical permittivity is from r²SCAN in VASP.", "check_against_measurements": {"summary": "Barriers for holes were compared with 18 photoemission values from three groups, mostly of simple oxides on GaN. A change of insulator within one group's values was 0.63 eV off, against 1.03 eV for predicting no change, but among the metal oxides alone it was hardly better than predicting no change. Barriers for electrons failed the same check (1.6 eV off, no better than no change), and oxynitrides, the interface's own dipole and the other properties are unchecked.", "properties": {"barrier for holes": {"bar": "missed, with an error in a change of 0.63 eV, where 0.5 was allowed and predicting no change gives 1.03", "least_change_taken_as_resolved": "0.65 eV"}}, "failed": {"barrier for electrons": "an error in a change of 1.63 eV, against a bar of 0.50 and 1.60 for predicting no change"}}, "known_limit": "Against 12 measured cases on GaN and SiC, ten of this method's conduction edges were within about 0.8 eV, as often high as low. MgO's was about 3 eV too low, and that of an oxide of Al and Ti 1.5 eV too high. So a change in the barrier for electrons between insulators was no better than predicting none.", "caveats": ["By our own rule, a cell is partly crystallised if its cations' strongest Bragg peak is over half a perfect crystal's. Glassy ones have 0.15 to 0.4 of it, and some lie between.", "The hybrid's gaps of these glasses can miss those of real films by about 2 eV either way. Silica's is 9.9 eV against a measured 8.9 (Afanas'ev and Stesmans, 2000), and MgO's barriers on GaN are 2.3 eV for holes and 0.1 for electrons, against a measured 1.2 and 2.8 (Supardan and colleagues, 2019)."], "quench_ps": 14.4, "partly_crystallised": false, "density_g_cm3": 3.78, "optical_permittivity_zz": 3.099, "gap_ev": {"r2scan": 2.8, "hse06": 3.833, "dielectric_dependent_pbe0": 5.247, "dielectric_dependent_pbe0_with_vibrations": 4.964}, "cations": {"Ga": {"anions_around": 4.069, "median_bond_angstrom": 1.892}, "Si": {"anions_around": 4.0, "median_bond_angstrom": 1.645}}, "largest_force_left_ev_angstrom": 0.058, "structure_from_learned_potential": {"lattice_angstrom": [[11.96, 0.0, 0.0], [0.0, 11.96, 0.0], [0.0, 0.0, 11.96]], "sites_fractional": [["O", 0.1169, 0.0159, 0.4983], ["Si", 0.7998, 0.9232, 0.8764], ["O", 0.3077, 0.7808, 0.4467], ["Si", 0.4774, 0.4785, 0.5068], ["Si", 0.085, 0.8177, 0.7485], ["Ga", 0.2771, 0.6686, 0.8051], ["Ga", 0.5416, 0.3401, 0.711], ["O", 0.4096, 0.9691, 0.5012], ["N", 0.6699, 0.4796, 0.9633], ["O", 0.9282, 0.9742, 0.8735], ["Ga", 0.1358, 0.2156, 0.0625], ["Ga", 0.7286, 0.5084, 0.8283], ["Si", 0.3926, 0.121, 0.7156], ["Si", 0.7794, 0.5944, 0.3119], ["O", 0.8946, 0.423, 0.0733], ["O", 0.8581, 0.2064, 0.3002], ["Ga", 0.2869, 0.938, 0.8852], ["O", 0.5765, 0.4894, 0.7605], ["Ga", 0.0321, 0.3799, 0.5489], ["O", 0.5832, 0.9453, 0.1149], ["O", 0.6294, 0.2618, 0.3204], ["Ga", 0.5371, 0.5186, 0.2447], ["Ga", 0.9853, 0.1253, 0.8413], ["O", 0.4975, 0.47, 0.3776], ["Ga", 0.5798, 0.2709, 0.1775], ["Ga", 0.8939, 0.3456, 0.3501], ["Ga", 0.341, 0.3728, 0.1073], ["Si", 0.2116, 0.4979, 0.4946], ["O", 0.3401, 0.489, 0.5318], ["O", 0.7322, 0.7313, 0.5895], ["O", 0.5285, 0.3694, 0.5662], ["O", 0.3665, 0.8028, 0.8704], ["Ga", 0.5403, 0.0061, 0.244], ["O", 0.4049, 0.8008, 0.0897], ["O", 0.8126, 0.406, 0.7522], ["N", 0.5017, 0.4084, 0.1366], ["O", 0.5901, 0.716, 0.7496], ["Ga", 0.1596, 0.3226, 0.2995], ["O", 0.0014, 0.7142, 0.7761], ["N", 0.4655, 0.1379, 0.1882], ["N", 0.2617, 0.6484, 0.9776], ["O", 0.2771, 0.7257, 0.242], ["Ga", 0.3287, 0.1846, 0.2513], ["Ga", 0.0457, 0.9431, 0.9862], ["Si", 0.7986, 0.2764, 0.7821], ["Si", 0.7255, 0.734, 0.7254], ["O", 0.0271, 0.3901, 0.2698], ["Si", 0.9114, 0.1172, 0.2156], ["O", 0.6317, 0.0348, 0.3586], ["O", 0.7205, 0.2927, 0.1062], ["O", 0.0663, 0.6126, 0.1487], ["O", 0.1372, 0.8837, 0.8607], ["O", 0.4414, 0.8712, 0.299], ["O", 0.6867, 0.6556, 0.3927], ["Ga", 0.9963, 0.7453, 0.22], ["O", 0.8385, 0.4866, 0.3666], ["Si", 0.6287, 0.6947, 0.5081], ["Ga", 0.8601, 0.2669, 0.0374], ["Si", 0.5208, 0.6054, 0.706], ["O", 0.9128, 0.0583, 0.5421], ["N", 0.8781, 0.2287, 0.8895], ["O", 0.3074, 0.2181, 0.0323], ["N", 0.1005, 0.5085, 0.5894], ["O", 0.7902, 0.8538, 0.9914], ["O", 0.4923, 0.6638, 0.2441], ["Ga", 0.2275, 0.4831, 0.9448], ["O", 0.7244, 0.1738, 0.5012], ["O", 0.0901, 0.0959, 0.9612], ["O", 0.1746, 0.5376, 0.8112], ["N", 0.5441, 0.8152, 0.5058], ["O", 0.4915, 0.6386, 0.9721], ["O", 0.3045, 0.9829, 0.0272], ["Si", 0.2107, 0.7263, 0.363], ["O", 0.3257, 0.1366, 0.5984], ["N", 0.0476, 0.8264, 0.0863], ["O", 0.3927, 0.6058, 0.7366], ["Ga", 0.0692, 0.9484, 0.373], ["Ga", 0.4109, 0.0846, 0.0476], ["O", 0.0293, 0.9011, 0.66], ["O", 0.1956, 0.597, 0.4025], ["Ga", 0.0344, 0.4611, 0.1287], ["O", 0.5024, 0.1635, 0.4701], ["O", 0.1677, 0.372, 0.4483], ["N", 0.5423, 0.5952, 0.5642], ["O", 0.3092, 0.0575, 0.7991], ["O", 0.8385, 0.1952, 0.6823], ["Ga", 0.7425, 0.4529, 0.0914], ["Ga", 0.5399, 0.9331, 0.6079], ["O", 0.3008, 0.1134, 0.3799], ["Si", 0.0321, 0.0266, 0.6041], ["Ga", 0.5181, 0.4873, 0.9853], ["Ga", 0.5999, 0.1096, 0.8317], ["Ga", 0.0764, 0.5987, 0.7104], ["N", 0.9265, 0.2912, 0.4972], ["O", 0.7922, 0.6365, 0.7837], ["N", 0.5201, 0.0427, 0.7091], ["Si", 0.4069, 0.7588, 0.2158], ["Ga", 0.7229, 0.9637, 0.0722], ["O", 0.1736, 0.1868, 0.2146], ["N", 0.4232, 0.2518, 0.7589], ["Ga", 0.1422, 0.7113, 0.0525], ["N", 0.3744, 0.4206, 0.9516], ["N", 0.1552, 0.3868, 0.0537], ["O", 0.7637, 0.8593, 0.7631], ["O", 0.8615, 0.6865, 0.2586], ["O", 0.9903, 0.023, 0.2706], ["Ga", 0.3926, 0.2708, 0.9056], ["Si", 0.4236, 0.8491, 0.4369], ["O", 0.815, 0.0582, 0.1407], ["O", 0.5075, 0.1552, 0.9497], ["O", 0.1913, 0.7435, 0.6993], ["Si", 0.626, 0.1625, 0.409], ["O", 0.0562, 0.1136, 0.7055], ["O", 0.7104, 0.0262, 0.9014], ["Si", 0.3826, 0.1053, 0.4827], ["Si", 0.3904, 0.7218, 0.9818], ["Si", 0.851, 0.1804, 0.5485], ["O", 0.6593, 0.2523, 0.788], ["O", 0.3094, 0.3444, 0.2592], ["O", 0.6954, 0.5382, 0.2139], ["O", 0.9748, 0.1983, 0.1192], ["N", 0.0888, 0.7975, 0.3451]]}, "structure_after_r2scan": {"lattice_angstrom": [[11.788, -0.301, -0.244], [-0.301, 11.037, 0.053], [-0.244, 0.053, 12.538]], "sites_fractional": [["O", 0.1038, 0.0322, 0.5276], ["Si", 0.7834, 0.9351, 0.9048], ["O", 0.3205, 0.7634, 0.4393], ["Si", 0.4992, 0.4671, 0.5016], ["Si", 0.0662, 0.8013, 0.7402], ["Ga", 0.2962, 0.6845, 0.7763], ["Ga", 0.5327, 0.3461, 0.7186], ["O", 0.4066, 0.9675, 0.5], ["N", 0.6676, 0.4975, 0.9737], ["O", 0.917, 0.985, 0.8968], ["Ga", 0.1401, 0.2101, 0.055], ["Ga", 0.7191, 0.53, 0.8438], ["Si", 0.3804, 0.12, 0.7029], ["Si", 0.7829, 0.6128, 0.3024], ["O", 0.8967, 0.4215, 0.0832], ["O", 0.844, 0.2044, 0.2771], ["Ga", 0.2591, 0.9388, 0.8639], ["O", 0.5647, 0.5112, 0.765], ["Ga", 0.0527, 0.343, 0.5383], ["O", 0.6326, 0.8754, 0.1675], ["O", 0.6337, 0.269, 0.2997], ["Ga", 0.5386, 0.4995, 0.2512], ["Ga", 0.9777, 0.1368, 0.8402], ["O", 0.5456, 0.4572, 0.3866], ["Ga", 0.5779, 0.2551, 0.1621], ["Ga", 0.897, 0.3462, 0.343], ["Ga", 0.3326, 0.3695, 0.1076], ["Si", 0.2251, 0.4774, 0.4786], ["O", 0.3601, 0.4825, 0.4964], ["O", 0.7509, 0.7566, 0.5974], ["O", 0.5292, 0.3537, 0.5766], ["O", 0.3538, 0.8027, 0.8721], ["Ga", 0.563, 0.9838, 0.2378], ["O", 0.4102, 0.8184, 0.0991], ["O", 0.7986, 0.4345, 0.7613], ["N", 0.4969, 0.4011, 0.1352], ["O", 0.5851, 0.7565, 0.7216], ["Ga", 0.1515, 0.2633, 0.298], ["O", 0.9958, 0.6713, 0.7437], ["N", 0.4683, 0.1061, 0.1757], ["N", 0.2605, 0.6495, 0.019], ["O", 0.2663, 0.7335, 0.2392], ["Ga", 0.3367, 0.1559, 0.2453], ["Ga", 0.0454, 0.9448, 0.9828], ["Si", 0.7886, 0.292, 0.7828], ["Si", 0.7301, 0.7693, 0.7246], ["O", 0.036, 0.3655, 0.2676], ["Si", 0.9291, 0.1111, 0.2309], ["O", 0.6302, 0.0345, 0.36], ["O", 0.7131, 0.2792, 0.0903], ["O", 0.0593, 0.6226, 0.1773], ["O", 0.1101, 0.8652, 0.8559], ["O", 0.4456, 0.869, 0.3023], ["O", 0.7122, 0.6734, 0.3972], ["Ga", 0.0016, 0.7844, 0.227], ["O", 0.8663, 0.5097, 0.3394], ["Si", 0.6531, 0.7075, 0.5075], ["Ga", 0.8564, 0.2582, 0.0323], ["Si", 0.5247, 0.6212, 0.6846], ["O", 0.8835, 0.0583, 0.554], ["N", 0.8741, 0.244, 0.8855], ["O", 0.3062, 0.2132, 0.027], ["N", 0.137, 0.4762, 0.5869], ["O", 0.7903, 0.8399, 0.0025], ["O", 0.4695, 0.6426, 0.2447], ["Ga", 0.2281, 0.4981, 0.9527], ["O", 0.7009, 0.1927, 0.4978], ["O", 0.0965, 0.1075, 0.9428], ["O", 0.1992, 0.5521, 0.8121], ["N", 0.5592, 0.8246, 0.5021], ["O", 0.4889, 0.6614, 0.9693], ["O", 0.2778, 0.9671, 0.003], ["Si", 0.2097, 0.7248, 0.3603], ["O", 0.3347, 0.1545, 0.5816], ["N", 0.0601, 0.8475, 0.0985], ["O", 0.392, 0.6366, 0.6829], ["Ga", 0.113, 0.9863, 0.3909], ["Ga", 0.3934, 0.0702, 0.0417], ["O", 0.9967, 0.8953, 0.6688], ["O", 0.1851, 0.5834, 0.3942], ["Ga", 0.0419, 0.4604, 0.1439], ["O", 0.4775, 0.1781, 0.4192], ["O", 0.1749, 0.3378, 0.4382], ["N", 0.5702, 0.5921, 0.561], ["O", 0.2795, 0.0375, 0.7546], ["O", 0.8194, 0.221, 0.6767], ["Ga", 0.7451, 0.4553, 0.0932], ["Ga", 0.5378, 0.9138, 0.6273], ["O", 0.273, 0.0893, 0.3754], ["Si", 0.0061, 0.0301, 0.6137], ["Ga", 0.5155, 0.5014, 0.9971], ["Ga", 0.587, 0.1016, 0.8387], ["Ga", 0.1005, 0.5749, 0.6936], ["N", 0.9141, 0.2971, 0.4886], ["O", 0.7779, 0.6747, 0.8049], ["N", 0.5072, 0.0397, 0.7118], ["Si", 0.4023, 0.7567, 0.216], ["Ga", 0.7782, 0.8624, 0.1458], ["O", 0.1862, 0.1429, 0.1858], ["N", 0.4038, 0.2572, 0.7608], ["Ga", 0.1555, 0.7221, 0.0935], ["N", 0.3713, 0.4282, 0.9548], ["N", 0.1562, 0.39, 0.0597], ["O", 0.7544, 0.901, 0.7768], ["O", 0.8452, 0.7291, 0.235], ["O", 0.0387, 0.1117, 0.3203], ["Ga", 0.3847, 0.2735, 0.9027], ["Si", 0.4363, 0.8474, 0.434], ["O", 0.8838, 0.9705, 0.2145], ["O", 0.4873, 0.1433, 0.9428], ["O", 0.1857, 0.757, 0.6901], ["Si", 0.6161, 0.1729, 0.3941], ["O", 0.0342, 0.1304, 0.7071], ["O", 0.6953, 0.0376, 0.9246], ["Si", 0.3721, 0.1054, 0.4715], ["Si", 0.3804, 0.7328, 0.9924], ["Si", 0.8284, 0.192, 0.5511], ["O", 0.6485, 0.2582, 0.7954], ["O", 0.3054, 0.3207, 0.2562], ["O", 0.6939, 0.545, 0.2131], ["O", 0.9644, 0.1678, 0.1109], ["N", 0.101, 0.8216, 0.351]]}, "run_times": ["r²SCAN and HSE06 on the channel's crystal in our DFT code (8 atoms): 8 s on 16 vCPUs (Intel Xeon).", "melt, quench and vibrations of the glass with PET-MAD, 6 runs (122 atoms): 2,170 to 2,430 s each on 4 vCPUs (AMD EPYC).", "r²SCAN relaxation of the glass in our DFT code, 6 runs (122 atoms): 213 to 1,553 s each on 16 vCPUs (AMD EPYC, Intel Xeon).", "levels of the glass in our DFT code, once with HSE06 and twice with dielectric-dependent PBE0, 6 runs (122 atoms): 435 to 657 s each on 16 vCPUs (AMD EPYC, Intel Xeon).", "melt and quench of the insulator on the channel with PET-MAD, 10 runs (294 atoms): 755 to 1,764 s each on 16 vCPUs (AMD EPYC, Intel Xeon).", "r²SCAN relaxation of the stack in our DFT code, 10 runs (390 atoms): 219 to 410 s each on 16 vCPUs (AMD EPYC, Intel Xeon)."]}